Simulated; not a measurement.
{"formula": "BaZn(CN2)2", "space_group": "Pbca", "property": "dielectric response", "method": {"name": "r²SCAN perturbation theory, at 0 K", "program": "dft", "known_error": "In our tests against measurements, in r²SCAN, electronic permittivities of main-group and closed-shell compounds were typically 4% too high (65 crystals), and static ones under 20 were 4% off (85, mostly measured at room temperature)."}, "notes": ["The indices and the reflectance, at normal incidence, hold well below the gap and above the vibrations, and the polarisability is by Clausius and Mossotti's relation. A single permittivity is a mean over directions, and the single index and the reflectance follow from the mean electronic permittivity. The principal indices are listed lowest first, and the birefringence is their spread.", "Tensors have x along a and y in the plane of a and b, and a Born tensor is that of the atom at its site's listed position, with a row for each direction of the field. An element's sites are numbered in the structure's order.", "The listed frequencies are harmonic, at Γ and transverse, with each degenerate set given once. Stability away from Γ wasn't calculated.", "The remaining notes are on the crystal's structure and ground state.", "The gap in r²SCAN is typically 20 to 30% too narrow, by our tests."], "structure": {"cell": {"a": 6.882, "b": 11.915, "c": 11.934}, "sites": [["Ba", "8c", 0.0385, 0.1599, 0.1283], ["Zn", "8c", 0.2217, 0.5816, 0.8753], ["C", "8c", 0.0209, 0.1122, 0.4245], ["C", "8c", 0.0967, 0.6329, 0.6699], ["N", "8c", 0.0086, 0.5809, 0.5973], ["N", "8c", 0.0917, 0.6523, 0.0068], ["N", "8c", 0.132, 0.0763, 0.3519], ["N", "8c", 0.1861, 0.6841, 0.7428]], "relaxed_in": "r²SCAN", "starting_structure": "a measured one from the Crystallography Open Database"}, "values": {"static_permittivity": 8.22, "electronic_permittivity": 3.39, "ionic_permittivity": 4.82, "refractive_index": 1.84, "principal_refractive_indices": [1.762, 1.832, 1.927], "birefringence": 0.165, "reflectance_below_the_gap": 0.088, "electronic_polarisability_Å3_per_formula_unit": 13.0, "static_permittivity_tensor": [[8.76, 0, 0], [0, 7.13, 0], [0, 0, 8.76]], "electronic_permittivity_tensor": [[3.36, 0, 0], [0, 3.11, 0], [0, 0, 3.71]], "born_charges_e": [{"site": "Ba", "mean": 2.74, "tensor": [[2.58, 0.48, -0.09], [-0.09, 2.79, 0.35], [0.14, 0.01, 2.85]]}, {"site": "Zn", "mean": 2.04, "tensor": [[2.17, -0.11, 0.05], [0.32, 1.79, 0.08], [-0.56, -0.41, 2.15]]}, {"site": "C1", "mean": 1.38, "tensor": [[1.57, -1.1, -1.99], [-0.97, 0.43, 1.06], [-2.13, 1.27, 2.14]]}, {"site": "C2", "mean": 1.47, "tensor": [[1.08, 1.32, 1.88], [1.01, 0.92, 1.52], [1.77, 1.85, 2.41]]}, {"site": "N1", "mean": -1.96, "tensor": [[-1.88, -0.56, -0.89], [-0.63, -1.66, -0.54], [-0.99, -0.91, -2.33]]}, {"site": "N2", "mean": -1.89, "tensor": [[-1.99, -0.46, 0.98], [-0.46, -1.26, 0.42], [1.22, 0.69, -2.43]]}, {"site": "N3", "mean": -1.89, "tensor": [[-1.94, 0.39, 0.98], [0.58, -1.43, -0.35], [1.13, -0.56, -2.28]]}, {"site": "N4", "mean": -1.89, "tensor": [[-1.59, -0.66, -0.92], [-0.49, -1.58, -0.61], [-0.73, -0.73, -2.5]]}], "infrared_active_frequencies_cm-1": [58, 58, 72, 73, 81, 87, 98, 99, 101, 114, 114, 114, 122, 129, 137, 159, 163, 175, 180, 180, 183, 192, 194, 207, 209, 211, 214, 230, 231, 233, 249, 271, 272, 314, 318, 330, 351, 371, 371, 383, 384, 396, 436, 437, 439, 642, 643, 643, 668, 668, 668, 678, 680, 680, 687, 687, 691, 1303, 1304, 1304, 1310, 1310, 1310, 2042, 2044, 2058, 2091, 2103, 2115], "permittivity_that_each_adds": [0.0, 0.01, 0.13, 0.03, 0.0, 0.06, 0.1, 0.0, 0.39, 0.03, 0.05, 0.15, 0.09, 0.25, 0.49, 0.03, 0.01, 0.29, 0.0, 0.06, 0.13, 0.32, 0.26, 0.34, 0.0, 0.07, 0.17, 0.22, 0.19, 0.12, 0.06, 0.12, 0.01, 0.05, 0.1, 0.02, 0.04, 0.08, 0.0, 0.02, 0.01, 0.05, 0.0, 0.0, 0.0, 0.0, 0.01, 0.0, 0.01, 0.01, 0.0, 0.01, 0.02, 0.0, 0.0, 0.0, 0.0, 0.0, 0.0, 0.0, 0.0, 0.0, 0.0, 0.12, 0.01, 0.02, 0.05, 0.0, 0.02], "other_optical_frequencies_cm-1": [51, 60, 63, 64, 65, 65, 73, 78, 78, 82, 82, 83, 85, 86, 87, 99, 107, 113, 115, 118, 119, 119, 119, 124, 128, 131, 132, 134, 139, 144, 148, 152, 156, 158, 164, 166, 168, 170, 179, 185, 190, 198, 199, 200, 202, 208, 213, 214, 218, 220, 221, 229, 229, 238, 242, 246, 255, 263, 272, 278, 312, 338, 340, 345, 351, 351, 361, 361, 369, 369, 390, 393, 396, 396, 398, 399, 399, 414, 415, 436, 640, 640, 641, 641, 643, 667, 668, 668, 668, 670, 679, 680, 681, 683, 683, 687, 698, 698, 699, 700, 1304, 1305, 1306, 1306, 1306, 1310, 1311, 1311, 1312, 1313, 2023, 2024, 2026, 2032, 2045, 2051, 2095, 2099, 2108, 2120], "highest_polar_longitudinal_frequency_cm-1": 2145}, "ground_state": {"method": "r²SCAN", "program": "dft", "energy_above_hull_meV_per_atom": 0, "magnetic_order": "none"}, "notes_on_the_results": {"notes": ["Of the 4.82 that the ions add to the mean permittivity, 0.49 comes from the vibration at 137 cm⁻¹ (kinetic energy 44% Ba, 32% Zn and 17% N) and 0.39 from that at 101 cm⁻¹ (68% Ba and 18% Zn). The lowest vibration that adds 0.1 or more is at 72 cm⁻¹ (36% Zn, 34% Ba and 21% N), and adds 0.13. The polar vibrations' mean frequency, weighted by what each adds and taken over inverse squares, is 150 cm⁻¹.", "The lowest optical vibration's kinetic energy is 60% Ba, 21% Zn and 14% N, and the highest one's 70% C and 30% N.", "The structure's symmetry forbids piezoelectricity."]}, "run_times": {"this_property": ["r²SCAN DFPT Γ-point phonons, permittivity and Born charges with their ground state (64 atoms, 12 k-points, further k-points of its own for the field's response): 9 s on one H100 GPU."]}}